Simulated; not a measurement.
{"formula": "Sc3InS6", "space_group": "R3", "property": "lattice thermal conductivity", "of": {"temperature_K": 300}, "method": {"name": "the phonons' Boltzmann equation with three-phonon, four-phonon and isotope scattering, and wave-like tunnelling between branches, on forces from r²SCAN", "program": "The DFT code, phono3py 4.13 and FourPhonon 1.3, with our own scripts for the force constants", "known_error": "In our test of r²SCAN near 300 K on 44 crystals that are bonded in three dimensions, it lay typically 13% above single crystals' measured values and 50% above polycrystals', and one in ten was off by a factor of 2."}, "notes": ["The crystal is taken as perfectly ordered, and any mixing of its elements on one kind of site, as in a solid solution, would usually lower the conductivity, and greatly if their masses differ widely.", "The conductivity is a mean over directions, for the perfect lattice as it is at 0 K, whether or not that survives to this temperature.", "The force constants were fitted to the forces in 142 randomly displaced supercells, with Born charges found by perturbation theory with r²SCAN.", "The strongest bonds set the cubic forces' share, which says little of a loosely held atom.", "The carriers' medians are weighted by the heat that each mode carries, and that of the free path needn't be the product of the other two. These medians follow whichever modes still carry the heat, so more scattering can raise them.", "Branches are counted from the lowest at each wavevector.", "The phonons' mesh has 1,089 wavevectors, and a listed mode's share of the heat is that of all its equivalent wavevectors together. The modes nearest Γ also stand for the longer waves that the mesh misses, so their shares, and those of the lowest frequencies, depend on the mesh.", "Tunnelling between branches is in the conductivity, and is left out of the shares of the heat and of the medians.", "The grains' walls are taken to scatter every phonon. The values by axis within one grain have the bulk crystal's tunnelling.", "An element's sites are numbered in the order in which the structure lists them.", "Wavevectors q are in the reciprocal axes of the conventional cell.", "The remaining notes are on the crystal's structure and ground state.", "The gap in r²SCAN is typically 20 to 30% too narrow, by our tests."], "structure": {"cell": {"a": 6.495, "c": 17.626}, "sites": [["Sc", "3a", 0, 0, 0], ["Sc", "3a", 0, 0, 0.1958], ["Sc", "3a", 0, 0, 0.5049], ["In", "3a", 0, 0, 0.7017], ["S", "9b", 0.0015, 0.69, 0.5972], ["S", "9b", 0.0107, 0.3102, 0.0975]], "relaxed_in": "r²SCAN", "starting_structure": "a calculated one from the Alexandria database"}, "values": {"conductivity_W_per_m_K": 2.9, "conductivity_by_axis_W_per_m_K": {"a": 2.8, "b": 2.8, "c": 3.1}, "isotopically_pure_conductivity_W_per_m_K": 2.9, "conductivity_in_100_nm_grains_W_per_m_K": 1.9, "conductivity_by_axis_within_one_100_nm_grain_W_per_m_K": {"a": 1.8, "b": 1.8, "c": 2.0}, "frequency_below_which_heat_is_carried_in_100_nm_grains_cm-1": {"50%": 58, "90%": 201}, "percent_of_heat_by_the_lowest_three_branches_in_100_nm_grains": 68, "lattice_thermal_diffusivity_mm2_per_s": 1.6, "isochoric_heat_capacity_MJ_per_m3_K": 1.75, "heat_carriers": {"median_free_path_nm": 48, "median_speed_km_per_s": 2.9, "median_lifetime_ps": 14, "percent_of_heat_capacity_that_carries_half_the_heat": 0.36}, "frequency_below_which_heat_is_carried_cm-1": {"50%": 45, "90%": 153}, "percent_of_heat_by_frequency_cm-1": {"0 to 25": 9, "25 to 50": 48, "50 to 75": 21, "75 to 100": 2, "100 to 125": 4, "125 to 150": 6, "150 to 175": 2, "175 to 200": 2, "200 to 225": 1, "over 225": 5}, "percent_of_heat_by_branch": {"1": 25, "2": 27, "3": 28, "4": 1, "5": 1, "6": 2, "7 to 30": 16}, "modes_that_carry_the_most_heat": [{"branch": 3, "at": "q = (1/11, 0, 0)", "equivalent_wavevectors": 6, "frequency_cm-1": 33, "speed_km_per_s": 6.0, "lifetime_ps": 44, "percent_of_heat": 10.6}, {"branch": 3, "at": "q = (0, 0, 1/3)", "equivalent_wavevectors": 2, "frequency_cm-1": 38, "speed_km_per_s": 5.8, "lifetime_ps": 45, "percent_of_heat": 4.7}, {"branch": 2, "at": "q = (0, 1/11, 1/3)", "equivalent_wavevectors": 6, "frequency_cm-1": 27, "speed_km_per_s": 3.1, "lifetime_ps": 67, "percent_of_heat": 4.3}, {"branch": 2, "at": "q = (1/11, 0, 0)", "equivalent_wavevectors": 6, "frequency_cm-1": 18, "speed_km_per_s": 3.3, "lifetime_ps": 57, "percent_of_heat": 4.1}, {"branch": 3, "at": "q = (1/11, 0, 1/3)", "equivalent_wavevectors": 6, "frequency_cm-1": 50, "speed_km_per_s": 5.5, "lifetime_ps": 15, "percent_of_heat": 3.1}, {"branch": 1, "at": "q = (1/11, 0, 0)", "equivalent_wavevectors": 6, "frequency_cm-1": 16, "speed_km_per_s": 2.9, "lifetime_ps": 51, "percent_of_heat": 3.0}, {"branch": 1, "at": "q = (1/11, 0, 1/3)", "equivalent_wavevectors": 6, "frequency_cm-1": 26, "speed_km_per_s": 3.0, "lifetime_ps": 40, "percent_of_heat": 2.4}, {"branch": 1, "at": "q = (0, 1/11, 1/3)", "equivalent_wavevectors": 6, "frequency_cm-1": 25, "speed_km_per_s": 3.0, "lifetime_ps": 39, "percent_of_heat": 2.3}], "heat_capacity_weighted_anharmonic_linewidth_percent_of_frequency": 2.3, "cubic_forces_at_classical_thermal_displacements_percent_of_harmonic": 19, "four_phonon_percent_of_heat_carrying_phonons_scattering": 6, "tunnelling_percent_of_conductivity": 10}, "ground_state": {"method": "r²SCAN", "program": "dft", "energy_above_hull_meV_per_atom": 45, "magnetic_order": "none"}, "notes_on_the_results": {"notes": ["The conductivity would be 6% higher without four-phonon scattering, and unchanged in the relaxation-time approximation.", "Our own correction for the longest sound waves, which phono3py's mesh samples poorly, gives 15% of the conductivity.", "Tunnelling isn't calculated again for the mean values without four-phonon scattering, with one isotope of each element and in grains, but is held at 0.29 W/(m K).", "By the fitted force constants, the lowest optical mode at Γ is 92 cm⁻¹, moving the atoms mostly along c, with 57% of its kinetic energy on In, 22% on Sc (17% on Sc1) and 21% on S (17% on S2); and the lowest mode of the waves that double the cell, at q = (0, 1/2, 1), is 63 cm⁻¹, with 59% of its kinetic energy on In, 26% on S (14% on S1 and 12% on S2) and 16% on Sc.", "A separate calculation of its harmonic spectrum, by frozen waves, found no imaginary mode at its own wavevectors."]}, "run_times": {"this_property": ["Drawing of randomly displaced supercells: 1 s on 4 vCPUs (Intel Xeon).", "r²SCAN single point, 64 runs: from 8 s (30 atoms, 9 k-points) to 85 s (40 atoms, 12 k-points) on 4 vCPUs, summing to 29 min.", "r²SCAN single point, 81 runs: from 6 s (50 atoms, 6 k-points) to 21 s (50 atoms, 9 k-points) on 16 vCPUs, summing to 15 min.", "r²SCAN single point (50 atoms, 12 k-points): 3 s on one H100 GPU.", "r²SCAN DFPT permittivity and Born charges with their ground state (10 atoms, 81 k-points, further k-points of its own for the field's response): 45 s on 4 vCPUs (Intel Xeon Platinum 8175M).", "phono3py and FourPhonon, phonon Boltzmann transport with three-phonon scattering and randomly sampled four-phonon processes, after a fit of force constants to given forces (10 atoms, 1,089 three-phonon q-points): 3.2 min on 16 vCPUs (AMD EPYC).", "Together these used 6.8 vCPU-hours and 3 s of an H100."]}}